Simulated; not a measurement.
{"formula": "Ta3Ni2Si", "space_group": "Fd-3m", "property": "phonon-limited electrical resistivity", "method": {"name": "Harmonic phonons and their coupling to the electrons by linear response in r²SCAN, without spin–orbit coupling, and then the Boltzmann equation, whose result our own script scales to the converged plasma energy", "program": "dft", "known_error": "In our tests it gave 0.35 to 1.6 times the measured resistivities of 37 compounds, and typically 0.85 times."}, "notes": ["The mesh of phonons stands for a supercell 11 Å wide. The electrons' smearing of 0.4 eV, with which the phonons were calculated, can hide a weak charge-density wave. For the sums over the Fermi surface, the phonons and their coupling were interpolated onto a much denser mesh.", "Spin–orbit coupling is left out, which may matter with Ta.", "In our tests on 20 superconductors, λ in r²SCAN was typically 1.5 times the value inferred from experiment."], "caution": "Some of these results are doubtful; see the notes after them.", "values": {"resistivity_300K_microohm_cm": 260, "resistivity_rise_300K_percent_per_K": 0.35, "resistivity_77K_microohm_cm": 49, "resistivity_of_8nm_wire_along_best_of_three_axes_300K_microohm_cm": 290, "current_weighted_mean_free_path_300K_nm": 1.4, "drude_lifetime_300K_fs": 7.6, "electronic_thermal_conductivity_by_wiedemann_franz_300K_W_per_m_K": 2.8, "plasma_energy_eV": 1.6, "root_mean_square_fermi_speed_1e6_m_per_s": 0.14, "states_of_both_spins_at_fermi_level_per_eV_per_atom": 0.66, "electron_phonon_coupling_lambda": 0.57, "transport_electron_phonon_coupling": 0.57, "phonon_energy_below_which_half_of_the_transport_coupling_lies_meV": 13, "phonon_energy_below_which_half_of_the_resistivity_at_77K_lies_meV": 12}, "structure": {"origin_choice": 2, "cell": {"a": 11.115}, "sites": [["Ta", "48f", 0.4222, 0.125, 0.125], ["Ni", "32e", 0.2074, 0.2074, 0.2074], ["Si", "16c", 0, 0, 0]], "relaxed_in": "r²SCAN", "starting_structure": "a calculated one from the Materials Project"}, "ground_state": {"method": "r²SCAN", "program": "dft", "energy_above_hull_meV_per_atom": 84, "magnetic_order": "none"}, "notes_on_the_results": {"notes": ["In μΩ cm, the resistivity is 1207 times the transport coupling, λ_tr, over the square of the plasma energy in eV, times 0.97 for how fully 300 K excites the phonons, and times 0.96 for the rest: the current favours the states that scatter least, and the bands change within kT of the Fermi level. The rise with temperature and the value at 77 K are by Ziman's formula, which at 77 K lay 10 to 80% above the full Boltzmann equation in our tests.", "The mean free path is so short that a real crystal's resistivity would begin to saturate, below the value given. The wire is a square one along an edge of the cubic cell, whose walls scatter every electron diffusely. Wires in other directions may differ: in our two tests on cubic metals, they gave up to 7% more in NiAl, and about twice as much in ReO₃.", "The mean free path isn't scaled to the converged plasma energy, and its convergence with the mesh for the Fermi surface wasn't checked. With an eighth of the points on the mesh for the Fermi surface, the resistivity comes out 4% lower, and the wire's differs by 4%. The full mesh's density of states is within 3% of the converged one. The phonons' own mesh wasn't refined. At q = (0.5, 0.5, 0.5) in the reciprocal axes of the cell that is given, where a distortion would double the primitive cell, the phonons are merely interpolated, so an instability there could be missed."]}, "run_times": {"this_property": ["r²SCAN single point, 2 runs (24 atoms): 11 s (3×3×3 k-mesh) and 24 s (7×7×7 k-mesh) on 4 vCPUs.", "r²SCAN relaxation (24 atoms, 5×5×5 k-mesh, 3 steps): 17 s on 4 vCPUs (Intel Xeon Platinum 8488C).", "r²SCAN DFPT electron–phonon coupling with its ground state, Boltzmann resistivity and Eliashberg equations (24 atoms, 108 k-points, 4-point q-mesh, 2,048-point fine k- and q-mesh): 2.0 h on 60 vCPUs (Intel Xeon).", "Together these used 120 vCPU-hours."]}}